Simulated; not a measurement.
{"formula": "Ba3Tc2O7", "space_group": "I4/mmm", "property": "a calculation that gave no result", "of": {"calculation": "magnetocrystalline anisotropy", "settings": {"functional": "r2SCAN", "self-consistent": false}}, "method": {"name": "magnetocrystalline anisotropy, for the crystal as relaxed in r²SCAN", "program": "dft"}, "notes": ["The remaining notes are on the crystal's structure and ground state.", "r²SCAN can choose the wrong magnetic order, or give one to a crystal that really has none."], "caution": "The crystal's structure or ground state is in some doubt; see the notes after the results.", "structure": {"cell": {"a": 4.03, "c": 21.485}, "sites": [["Ba", "2a", 0, 0, 0], ["Ba", "4e", 0, 0, 0.1844], ["Tc", "4e", 0, 0, 0.4046], ["O", "2b", 0, 0, 0.5], ["O", "4e", 0, 0, 0.3106], ["O", "8g", 0, 0.5, 0.0954]], "relaxed_in": "r²SCAN", "starting_structure": "a calculated one from the Alexandria database"}, "ground_state": {"method": "r²SCAN", "program": "dft", "energy_above_hull_meV_per_atom": 0, "magnetic_order": "antiferromagnetic"}, "notes_on_the_results": {"notes": ["The anisotropy is not settled, since the spins' response to spin–orbit coupling could not be solved in second variation. Self-consistent runs, which don't need that response, weren't made.", "The remaining notes are on the crystal's structure and ground state.", "Without a U, the gap in r²SCAN of a compound with moments on an open d shell can be several times too narrow."]}, "run_times": {"this_calculation": ["r²SCAN single point with force-theorem magnetic anisotropy, stopped by an error (24 atoms, 32 k-points, spin-polarised): 38 s on 16 vCPUs (Intel Xeon).", "r²SCAN single point (24 atoms, 32 k-points, spin-polarised): 51 s on 4 vCPUs (Intel Xeon).", "pymatgen, Ewald sums of magnetic dipoles: 2 s on 4 vCPUs (Intel Xeon).", "Together these used 14 vCPU-minutes."]}}